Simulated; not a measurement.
{"material": "amorphous SiO₂/largely crystalline HfO₂ with an oxide layer of 75% Al and 25% Y", "family": "dipole layers between amorphous silica and largely crystalline hafnia", "design": {"dopant": "Al", "codopant": "Y", "share": 25}, "added_cations_1e14_per_cm2": {"Al": 5.44, "Y": 1.81}, "method": "Learned potentials made this structure. NEP89 quenched the two films, and PET-MAD relaxed them, and then, with every mass set to 25 u, melted the middle of the stack at 5000 K, held it at 3200 K for 4.5 ps, cooled it to 1400 K in 9 ps and then to 100 K, and relaxed it. r²SCAN at 500 eV (PAW, Γ point, dipole correction) then relaxed it for up to 12 steps, towards 0.12 eV/Å. Atoms tagged 0 stayed where the potentials put them, and those tagged 2 moved as one body. The undoped stacks' and crystalline oxides' values were calculated beforehand in the DFT code, with the same PAW files. A threshold shift is the vacuum step of a blank, which is the same stack with a layer of HfO₂, less this stack's.", "check_against_measurements": "This method missed its check: for six elements, differences between mean shifts were 0.32 V off, where 0.25 was allowed and predicting no change gives 0.44. That supports a large change's direction, and not its size. The other quantities are unchecked. Measured with Al alone, in other stacks: +40 mV for each 10¹⁴/cm² (Suarez-Segovia et al., IEEE Electron Device Letters), and +0.12 V for 0.56 nm of its oxide (Zheng et al., IEEE Transactions on Electron Devices, 2022). Measured with Y alone, in other stacks: −0.14 V for 0.1 nm of its oxide, and −0.22 V for 0.7 nm (Zheng et al., IEEE Transactions on Electron Devices, 2022).", "limits": "There is no silicon channel, gate metal or fixed charge, and the layer was put at the interface by hand. The potentials have no explicit long-range electrostatics. PET-MAD's energies favour large dipoles more than r²SCAN's do, so it probably exaggerates differences between layers. The slab's free faces can set its gap. The melt's height is fixed by an assumed volume for each oxide, which the added thickness mostly repeats.", "note": "This is one small glass. Its step scatters from glass to glass by 0.6 to 1.2 V, depending on the layer, so only the mean of many is a prediction. A state's shares are as the DFT code divides it among the atoms, and another division would give other shares.", "zero_of_the_shifts": "The blank only adds HfO₂ to HfO₂, which should shift nothing, yet its vacuum step lies 0.26 ± 0.05 V from that of the stack with no layer, for an unknown cause. So the zero of these shifts is unsure by about that much, and those from the blank were mostly more negative than the measured ones. This layer's mean shift is negative from the blank and positive from the stack with no layer, so the calculation doesn't show which way it moves a threshold.", "threshold_shift_of_all_cells_V": {"mean": -0.074, "standard_error": 0.081, "cells": 128, "mean_from_the_stack_with_no_layer": 0.19}, "r2SCAN": {"vacuum_step_hafnia_less_silica_eV": -2.048, "slab_gap_eV": 3.97, "highest_filled_state_shares": {"O": 0.95, "Si": 0.01, "Hf": 0.01, "Al": 0.03, "Y": 0.0}, "lowest_empty_state_shares": {"O": 0.39, "Si": 0.0, "Hf": 0.6, "Al": 0.0, "Y": 0.0}, "threshold_shift_V": 0.818, "largest_force_left_eV_per_angstrom": 0.422, "dopants": {"Al": {"effective_coordination_number": 4.04, "oxygen_bond_angstrom": 1.779, "share_of_its_oxygens_on_Si": 0.3, "share_of_its_oxygens_on_Hf": 0.65}, "Y": {"effective_coordination_number": 4.65, "oxygen_bond_angstrom": 2.242, "share_of_its_oxygens_on_Si": 0.56, "share_of_its_oxygens_on_Hf": 0.44}}, "Si_O_Si_bridges": 42, "oxygens_on_one_Si": 12, "O_O_bonds": 0}, "structure_from_the_learned_potentials": {"cell_angstrom": [10.5, 10.5, 29.0], "elements": "O Si O O Si Si O O O O O Si O Si O Si O O Si O O O O Si Si O Si O Si O Si O O O Si Si O O Si O O O Si O Si O Si Si Si O O O Si Si O O O Si O O O O O O O Si O O O O O O O O O Hf Hf O O O O O O O O Hf O O O O O O O Hf O O O O O O Hf Hf O O O O Hf O Hf Hf O O O Hf Hf O O O O Hf O O O Hf O Hf O O O Hf Hf Hf O Hf O Hf O Hf Hf Hf Hf O O Hf Al O O O Y O O Al O O Al O O O Al Al O Al O Y", "tags": "10000011001001100010110110111100101010111001000100110000111000100000101021221112222212211222121221111221111112211112122111212222222222111122111111111111111111111111", "positions_angstrom": [[8.591, 9.522, 9.901], [5.124, 1.172, 6.465], [5.323, 3.706, 8.803], [8.865, 1.651, 6.168], [7.66, 2.62, 6.687], [10.136, 1.412, 7.138], [9.272, 1.549, 10.319], [3.322, 1.233, 10.471], [8.237, 4.099, 6.435], [4.528, 6.225, 8.809], [0.854, 8.204, 13.013], [8.641, 9.618, 8.295], [7.549, 8.554, 5.444], [2.714, 2.74, 10.818], [3.114, 3.431, 12.313], [0.167, 6.698, 8.829], [8.772, 8.165, 7.593], [3.753, 8.69, 9.27], [2.968, 10.191, 9.752], [9.89, 0.076, 8.017], [9.426, 4.168, 10.182], [7.531, 2.887, 12.659], [0.75, 8.021, 8.033], [9.255, 5.513, 11.087], [1.175, 9.632, 12.334], [2.434, 0.303, 8.329], [6.281, 6.723, 11.515], [7.695, 5.944, 11.234], [4.166, 4.668, 12.876], [3.164, 4.029, 9.96], [5.025, 7.752, 8.854], [9.002, 6.321, 5.625], [6.189, 1.861, 10.521], [10.246, 2.674, 8.167], [8.977, 0.138, 11.04], [6.013, 2.256, 9.0], [10.25, 10.267, 11.927], [3.163, 4.462, 7.406], [10.155, 2.79, 9.821], [5.1, 5.531, 11.829], [6.327, 7.67, 12.805], [3.552, 1.296, 6.085], [1.809, 5.321, 7.104], [1.877, 0.008, 13.535], [9.44, 5.14, 6.653], [1.423, 5.681, 8.657], [2.34, 0.419, 6.719], [10.283, 2.266, 16.132], [8.935, 7.883, 5.985], [7.305, 10.165, 7.571], [2.03, 9.571, 10.926], [1.214, 1.438, 16.055], [4.047, 4.688, 8.798], [1.264, 8.144, 6.484], [5.156, 1.198, 8.103], [0.493, 4.634, 6.383], [6.009, 7.643, 10.164], [6.739, 1.621, 12.051], [1.093, 2.67, 10.626], [9.471, 5.82, 8.131], [0.996, 1.225, 6.314], [10.416, 8.448, 5.58], [9.877, 5.128, 12.522], [2.024, 6.709, 6.237], [6.22, 2.295, 5.975], [6.49, 9.203, 6.522], [7.465, 2.416, 8.291], [5.609, 8.139, 7.378], [10.145, 6.738, 10.365], [2.268, 9.375, 6.197], [3.051, 5.667, 13.609], [5.518, 10.246, 5.788], [4.392, 4.99, 23.506], [5.448, 4.971, 19.957], [6.877, 10.239, 21.739], [8.352, 3.24, 23.126], [1.617, 4.923, 17.795], [5.572, 6.804, 17.987], [10.048, 3.371, 14.995], [1.627, 3.236, 21.74], [4.394, 8.488, 23.503], [6.874, 3.241, 21.743], [9.599, 3.248, 21.538], [4.395, 1.489, 23.503], [5.714, 8.621, 19.842], [5.762, 4.99, 22.033], [4.352, 10.242, 21.546], [5.503, 3.53, 17.862], [9.125, 1.148, 16.267], [1.627, 6.736, 21.742], [1.952, 1.484, 23.553], [9.647, 1.492, 23.492], [6.565, 2.305, 15.608], [0.513, 4.987, 22.025], [10.498, 6.214, 17.628], [7.206, 8.491, 23.554], [1.951, 4.984, 23.555], [2.933, 1.391, 19.821], [2.347, 8.323, 15.322], [5.443, 1.617, 19.674], [1.638, 1.379, 18.29], [0.516, 8.486, 22.023], [4.348, 6.742, 21.548], [7.982, 2.374, 18.594], [8.128, 7.098, 18.245], [0.047, 1.445, 19.886], [2.596, 0.019, 15.404], [2.994, 5.411, 19.13], [8.883, 6.72, 16.134], [0.517, 1.486, 22.022], [7.207, 1.489, 23.553], [5.7, 10.359, 17.736], [0.326, 10.322, 18.057], [9.687, 6.609, 19.422], [6.779, 5.168, 18.278], [1.952, 8.488, 23.554], [7.968, 4.909, 16.708], [6.876, 6.739, 21.744], [1.629, 10.237, 21.737], [4.166, 3.264, 19.433], [3.158, 8.553, 19.372], [8.42, 9.804, 18.372], [9.645, 4.992, 23.499], [9.47, 3.266, 19.454], [9.647, 8.488, 23.494], [8.353, 6.738, 23.127], [4.347, 3.245, 21.548], [9.599, 6.74, 21.538], [7.205, 4.989, 23.556], [3.097, 3.235, 23.132], [8.353, 10.238, 23.124], [5.764, 1.489, 22.032], [9.602, 10.24, 21.538], [3.099, 10.236, 23.13], [10.436, 8.445, 19.929], [6.736, 8.612, 17.943], [3.01, 0.114, 17.563], [4.215, 6.94, 19.498], [3.099, 6.736, 23.132], [5.765, 8.49, 22.031], [6.471, 1.776, 17.535], [2.663, 3.155, 18.02], [0.368, 4.882, 19.828], [4.181, 10.29, 19.3], [9.528, 10.055, 16.914], [0.096, 3.074, 17.619], [2.433, 5.553, 16.171], [8.296, 4.95, 19.612], [7.742, 3.974, 14.422], [7.276, 8.217, 16.008], [7.771, 6.178, 14.532], [3.29, 6.731, 15.128], [9.946, 8.745, 15.837], [4.038, 1.205, 15.257], [6.452, 7.382, 14.519], [0.039, 6.403, 14.958], [4.928, 7.09, 15.216], [5.101, 3.905, 13.98], [5.212, 2.15, 14.414], [9.853, 10.113, 19.585], [7.705, 0.308, 11.995], [0.669, 8.032, 14.729], [5.487, 1.266, 12.975], [0.919, 4.801, 13.833]]}, "structure_after_r2SCAN": {"cell_angstrom": [10.5, 10.5, 29.0], "elements": "O Si O O Si Si O O O O O Si O Si O Si O O Si O O O O Si Si O Si O Si O Si O O O Si Si O O Si O O O Si O Si O Si Si Si O O O Si Si O O O Si O O O O O O O Si O O O O O O O O O Hf Hf O O O O O O O O Hf O O O O O O O Hf O O O O O O Hf Hf O O O O Hf O Hf Hf O O O Hf Hf O O O O Hf O O O Hf O Hf O O O Hf Hf Hf O Hf O Hf O Hf Hf Hf Hf O O Hf Al O O O Y O O Al O O Al O O O Al Al O Al O Y", "tags": "10000011001001100010110110111100101010111001000100110000111000100000101021221112222212211222121221111221111112211112122111212222222222111122111111111111111111111111", "positions_angstrom": [[8.652, 9.458, 9.895], [5.124, 1.172, 6.465], [5.323, 3.706, 8.803], [8.865, 1.651, 6.168], [7.66, 2.62, 6.687], [10.136, 1.412, 7.138], [9.366, 1.454, 10.361], [3.288, 1.222, 10.482], [8.237, 4.099, 6.435], [4.528, 6.225, 8.809], [1.045, 8.023, 12.787], [8.641, 9.618, 8.295], [7.549, 8.554, 5.444], [2.716, 2.726, 10.807], [3.104, 3.475, 12.31], [0.167, 6.698, 8.829], [8.772, 8.165, 7.593], [3.753, 8.69, 9.27], [2.971, 10.174, 9.711], [9.89, 0.076, 8.017], [9.36, 4.096, 10.098], [7.518, 2.757, 12.455], [0.75, 8.021, 8.033], [9.185, 5.436, 10.994], [1.228, 9.513, 12.219], [2.434, 0.303, 8.329], [6.304, 6.709, 11.435], [7.627, 5.835, 11.072], [4.26, 4.638, 12.927], [3.163, 4.018, 9.957], [5.025, 7.752, 8.854], [9.002, 6.321, 5.625], [6.148, 1.707, 10.458], [10.246, 2.674, 8.167], [9.024, 0.036, 11.065], [6.013, 2.256, 9.0], [10.246, 10.14, 12.02], [3.163, 4.462, 7.406], [10.15, 2.741, 9.816], [5.088, 5.573, 11.857], [6.515, 7.703, 12.651], [3.552, 1.296, 6.085], [1.809, 5.321, 7.104], [2.091, -0.137, 13.318], [9.44, 5.14, 6.653], [1.423, 5.681, 8.657], [2.34, 0.419, 6.719], [10.524, 1.96, 15.708], [8.935, 7.883, 5.985], [7.305, 10.165, 7.571], [1.924, 9.546, 10.75], [1.492, 1.208, 15.695], [4.047, 4.688, 8.798], [1.264, 8.144, 6.484], [5.156, 1.198, 8.103], [0.493, 4.634, 6.383], [6.026, 7.656, 10.124], [6.722, 1.465, 11.954], [1.075, 2.76, 10.704], [9.471, 5.82, 8.131], [0.996, 1.225, 6.314], [10.416, 8.448, 5.58], [9.728, 4.965, 12.445], [2.024, 6.709, 6.237], [6.22, 2.295, 5.975], [6.49, 9.203, 6.522], [7.465, 2.416, 8.291], [5.609, 8.139, 7.378], [10.132, 6.666, 10.37], [2.268, 9.375, 6.197], [3.18, 5.52, 13.837], [5.518, 10.246, 5.788], [4.541, 4.648, 23.068], [5.68, 4.61, 19.526], [7.025, 9.897, 21.3], [8.5, 2.897, 22.687], [1.892, 4.702, 17.671], [5.865, 6.415, 17.598], [10.359, 3.085, 14.564], [1.775, 2.894, 21.301], [4.543, 8.146, 23.064], [7.022, 2.898, 21.304], [9.748, 2.906, 21.1], [4.543, 1.147, 23.065], [5.843, 8.232, 19.437], [5.91, 4.648, 21.594], [4.501, 9.899, 21.107], [5.581, 3.2, 17.435], [9.398, 0.815, 15.742], [1.776, 6.394, 21.303], [2.101, 1.142, 23.115], [9.795, 1.149, 23.053], [6.887, 2.131, 15.315], [0.662, 4.644, 21.586], [10.742, 5.892, 17.28], [7.355, 8.148, 23.116], [2.1, 4.642, 23.116], [3.082, 1.1, 19.407], [2.593, 8.204, 15.096], [5.601, 1.257, 19.262], [1.761, 1.09, 17.904], [0.665, 8.143, 21.584], [4.497, 6.399, 21.109], [8.05, 2.159, 18.14], [8.383, 6.857, 17.826], [0.182, 1.128, 19.467], [2.924, -0.162, 15.134], [3.16, 4.846, 19.211], [9.178, 6.499, 15.814], [0.666, 1.143, 21.583], [7.356, 1.146, 23.114], [5.797, 9.981, 17.36], [0.464, 10.038, 17.626], [9.851, 6.303, 19.014], [6.974, 4.73, 17.838], [2.101, 8.145, 23.115], [8.272, 4.624, 16.333], [7.024, 6.397, 21.305], [1.778, 9.895, 21.298], [4.285, 2.938, 19.037], [3.335, 8.137, 18.941], [8.557, 9.562, 17.994], [9.794, 4.65, 23.06], [9.599, 2.945, 19.0], [9.796, 8.146, 23.056], [8.501, 6.395, 22.688], [4.496, 2.902, 21.11], [9.748, 6.398, 21.099], [7.354, 4.647, 23.118], [3.246, 2.893, 22.694], [8.502, 9.896, 22.685], [5.913, 1.146, 21.593], [9.751, 9.898, 21.099], [3.248, 9.893, 22.691], [10.607, 8.14, 19.496], [6.903, 8.294, 17.57], [3.114, -0.243, 17.232], [4.37, 6.506, 18.991], [3.247, 6.393, 22.694], [5.914, 8.148, 21.593], [6.527, 1.433, 17.149], [2.794, 2.891, 17.573], [0.54, 4.539, 19.412], [4.307, 9.912, 18.903], [9.65, 9.748, 16.488], [0.218, 2.726, 17.218], [3.16, 5.913, 16.757], [8.488, 4.652, 19.191], [8.083, 3.834, 14.125], [7.636, 8.158, 15.688], [7.96, 6.062, 14.284], [3.61, 6.704, 15.216], [10.205, 8.4, 15.516], [4.376, 1.104, 15.304], [6.732, 7.358, 14.321], [0.443, 6.067, 14.712], [5.208, 7.207, 15.062], [5.231, 3.801, 13.907], [5.414, 2.068, 14.309], [10.008, 9.798, 19.147], [7.704, 0.176, 11.956], [0.984, 7.743, 14.483], [5.454, 1.147, 12.867], [1.061, 4.527, 13.327]]}, "run_times": ["melt and quench of 2 cells with the learned potential PET-MAD, 64 runs (164 atoms): 2,008 to 5,995 s each on 4 vCPUs (AMD EPYC, Intel Xeon).", "r²SCAN relaxation, 128 runs (164 atoms): 88 to 833 s each on 16 vCPUs (AMD EPYC, Intel Xeon).", "HSE06 single point, 4 runs (164 atoms): 411 to 614 s each on 16 vCPUs (AMD EPYC)."]}